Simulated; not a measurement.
{"material": "Hf0.5Zr0.5O2 with Al on 12.5% of the cation sites and F on 6.25% of the anion sites, stress-free", "series": ["Hf0.5Zr0.5O2 with n Al on cation sites and n F on anion sites, in a cell of 32 formula units, stress-free: the number n changes", "Fluorite oxides with 4 Al on cation sites and 4 F on anion sites, in a cell of 32 formula units, stress-free: the host changes", "Hf0.5Zr0.5O2 with 4 X on cation sites and 4 F on anion sites, in a cell of 32 formula units, stress-free: the element X changes"], "method": "Plane-wave PAW DFT in our DFT code, with static nuclei, in a neutral periodic cell of 32 formula units, Hf14Zr14Al4O60F4. Structures were searched with the learned potential PET-MAD, which also proposed the steps, and relaxed on r²SCAN+rVV10's forces at the k-point (¼, ¼, ¼). Values in r²SCAN, PBEsol and LDA are each relaxed again in that functional, on its own lattice, and HSE06's are single points on the r²SCAN+rVV10 structures. Energies, gaps and charges are taken on four k-points that include Γ, after a search for lower electronic states, which also tries spin in the main method, and in the others if the gap is narrow. A gap is between the last filled and the first empty level there, a defect's included. The smooth cutoff is centred at 570 eV, or 510 eV in HSE06. The cell's edges are free and its angles held. The polar phase's long axis is a, its polar and spacer layers alternate along b, and its polar axis is c. Space groups are those of the pure oxides. The starting state was tested for a plateau by relaxing its atoms further, towards 0.001 eV/Å, and then its cell if they moved, and any fall of over 0.5 meV per formula unit was kept. The reversed states and any minimum on a route weren't tested so. The cations are in one fixed quasi-random arrangement. Coordinations are Hoppe's effective ones, with their weighted bond lengths. The dopants' and vacancies' sites aren't searched again in the reversed state, so it can differ in energy. Uniform reversal is a climbing elastic band on which the rows of anions along c are held in step, as is the ions' net shift along a and b. The atoms are otherwise free. A barrier is its top over the starting state. That top wasn't tested for a second unstable direction, so a lower way may lie beside it. The polarisation is half the charge that a reversal moves along c, by Berry phases. Those phases, and the images' and the reversed state's energies, are at (¼, ¼, ¼). The steepest slope is the field along c at which the band's own path would run downhill throughout. Nothing is relaxed in a field, so it only estimates the intrinsic coercive field. Real films switch by nuclei and moving walls, at lower fields. The free path holds no atoms, and its barrier depends on the cell's size. It was searched with PET-MAD, on which its way between the saddles rests. The other methods have only the saddle that is highest in the main one.", "known_errors": ["The checks against measurements give mean differences, for r²SCAN+rVV10 unless another method is named. Our marks were set beforehand. A value's is in brackets, and changes between compositions or stresses have to be within 50% of their size, with 80% going the right way.", "The polarisation by the tetragonal route, against spontaneous ones inferred from Y-doped HfO2 films: 12% off on 3 values (mark 20%). This met our marks.", "That polarisation, against √3 times the remanent one of (111) HfO2 films with Ce, Y or Zr: 2.1 times as large on 5 values (mark 20%); the changes are 46% off; 2 of 2 go the right way. This missed our marks. A remanent value counts only the part of a film that is polar and switches.", "The steepest slope of a uniform reversal's energy against its polarisation, on the route where it's least, against the coercive fields along c of (111) HfO2 films with Ce, Y or Zr: 7.7 times as large on 5 values (mark 50%). This missed our marks. Films switch by nuclei and moving walls.", "Barriers have no measured values. Other dopants weren't checked, nor the effects of vacancies or strain.", "VASP's r²SCAN+rVV10 differs by 4% on 22 barriers (of 74 meV per formula unit on average).", "In undoped crystals, on 24 barriers (of 106 meV per formula unit on average), the differences from the RPA are 5% for r²SCAN+rVV10, 7% for r²SCAN, 5% for PBEsol, 9% for LDA and 12% for HSE06.", "The free path is searched twice, the second time harder, and the lower sound one is kept. ", "Our DFT code warns that the Berry phases' mesh is coarse, but 2×2×4 k-points changed 15 polarisations by 0.3% at most.", "Another quasi-random arrangement of the dopants changed 48 uniform barriers by 11% on average, and 37 meV per formula unit at most."], "doubts": ["Some of these results are doubtful; see the notes after them."], "starting_state": {"r²SCAN+rVV10": {"a_b_c_A": [5.269, 4.99, 5.055], "volume_per_cation_site_A3": 33.22, "by_element": {"Al": {"coordination": 5.4, "bond_A": 1.906, "bader_charge_e": 2.6}, "Hf": {"coordination": 6.4, "bond_A": 2.114, "bader_charge_e": 2.73}, "Zr": {"coordination": 6.4, "bond_A": 2.131, "bader_charge_e": 2.69}, "O": {"coordination": 3.2, "bond_A": 2.086, "bader_charge_e": -1.38}, "F": {"coordination": 2.3, "bond_A": 2.144, "bader_charge_e": -0.85}}, "mean_anion_shifts_from_fluorite_A": {"tetragonal_along_a": 0.384, "polar_along_c": 0.195, "antipolar_along_c": 0.28}}, "gap_eV": {"r²SCAN+rVV10": 4.53, "HSE06": 5.66}}, "uniform_reversal": {"by the tetragonal structure": {"motion": "The threefold oxygens go back through their fluorite sites, and the same layers end polar.", "barrier_meV_per_formula_unit": {"r²SCAN+rVV10": 52.3, "r²SCAN": 46.6, "PBEsol": 48.8, "LDA": 52.9, "HSE06": 46.6}, "polarisation_uC_per_cm2": {"r²SCAN+rVV10": 36.4, "r²SCAN": 31.2, "PBEsol": 37.7, "LDA": 41.7}, "steepest_slope_as_a_field_there_and_back_MV_per_cm": {"r²SCAN+rVV10": [16.9, 21.1], "r²SCAN": [25.9, 16.0], "PBEsol": [15.3, 17.2], "LDA": [16.4, 16.0]}, "reversed_state's_energy_meV_per_formula_unit": {"r²SCAN+rVV10": 35.7, "r²SCAN": 34.3, "PBEsol": 31.5, "LDA": 31.2}, "r²SCAN+rVV10": {"tetragonal_minimum": "a distorted one, in which only 61% of the Hf and Zr that could have eight bonds keep them", "anions'_mean_travel_against_the_cations_A": 0.403, "effective_charge_of_an_anion_over_that_travel_e": -1.87, "images": {"charge_switched_uC_per_cm2": [0.0, 6.6, 10.7, 16.1, 27.7, 27.6, 34.8, 40.3, 44.9, 50.1, 55.6, 64.6, 72.7], "energy_meV_per_formula_unit": [0.0, 9.4, 21.7, 28.1, 30.0, 24.6, 11.9, 18.5, 33.9, 47.3, 52.5, 44.1, 35.7], "largest_force_left_eV_per_A": 0.08}}, "top": {"r²SCAN+rVV10": {"a_b_c_A": [5.289, 5.028, 5.04], "volume_per_cation_site_A3": 33.51, "by_element": {"Al": {"coordination": 5.0, "bond_A": 1.899, "bader_charge_e": 2.6}, "Hf": {"coordination": 6.2, "bond_A": 2.108, "bader_charge_e": 2.73}, "Zr": {"coordination": 5.9, "bond_A": 2.11, "bader_charge_e": 2.69}, "O": {"coordination": 3.0, "bond_A": 2.077, "bader_charge_e": -1.38}, "F": {"coordination": 2.1, "bond_A": 2.09, "bader_charge_e": -0.84}}, "mean_anion_shifts_from_fluorite_A": {"tetragonal_along_a": 0.384, "polar_along_c": -0.112, "antipolar_along_c": -0.189}}, "gap_eV": {"r²SCAN+rVV10": 4.65, "HSE06": 5.81}}}, "with the layers changing roles": {"motion": "The spacer layers turn polar as the polar ones turn into spacers. Halfway is the Pbcn structure, or the tetragonal one where the antipolar shift vanishes.", "no_band_to_a_reversed_state": "In r²SCAN+rVV10 the reversed state relaxed to a structure nearer to the tetragonal phase. It ended 0.36 Å rms from the pure tetragonal phase, with 4 atoms over 0.7 Å from its sites, and 17% of the way to the monoclinic phase."}, "across the cation planes": {"motion": "The threefold oxygens go on through a plane of cations, by the Pbcm structure. That moves charge the opposite way to the other two routes.", "barrier_meV_per_formula_unit": {"r²SCAN+rVV10": 158.8, "r²SCAN": 167.8, "PBEsol": 148.3, "LDA": 146.0, "HSE06": 192.3}, "polarisation_uC_per_cm2": {"r²SCAN+rVV10": 80.9, "r²SCAN": 83.3, "PBEsol": 79.5, "LDA": 77.8}, "steepest_slope_as_a_field_there_and_back_MV_per_cm": {"r²SCAN+rVV10": [20.0, 15.8], "r²SCAN": [23.3, 16.6], "PBEsol": [20.7, 15.7], "LDA": [18.9, 16.1]}, "reversed_state's_energy_meV_per_formula_unit": {"r²SCAN+rVV10": 17.9, "r²SCAN": 18.1, "PBEsol": 16.5, "LDA": 15.6}, "r²SCAN+rVV10": {"anions'_mean_travel_against_the_cations_A": 0.877, "effective_charge_of_an_anion_over_that_travel_e": -1.91, "images": {"charge_switched_uC_per_cm2": [0.0, 9.0, 20.0, 32.6, 46.3, 64.9, 86.7, 101.0, 115.2, 129.3, 142.0, 153.2, 161.8], "energy_meV_per_formula_unit": [0.0, 8.7, 46.4, 89.3, 114.8, 141.6, 158.8, 148.2, 120.6, 88.8, 51.5, 24.8, 17.9], "largest_force_left_eV_per_A": 0.04}}, "top": {"r²SCAN+rVV10": {"a_b_c_A": [5.224, 4.927, 4.996], "volume_per_cation_site_A3": 32.15, "by_element": {"Al": {"coordination": 5.2, "bond_A": 1.934, "bader_charge_e": 2.6}, "Hf": {"coordination": 6.4, "bond_A": 2.117, "bader_charge_e": 2.72}, "Zr": {"coordination": 6.1, "bond_A": 2.122, "bader_charge_e": 2.67}, "O": {"coordination": 3.1, "bond_A": 2.08, "bader_charge_e": -1.38}, "F": {"coordination": 2.4, "bond_A": 2.125, "bader_charge_e": -0.84}}, "mean_anion_shifts_from_fluorite_A": {"tetragonal_along_a": 0.348, "polar_along_c": 0.657, "antipolar_along_c": 0.656}}, "gap_eV": {"r²SCAN+rVV10": 4.33, "HSE06": 5.46}}}}, "easiest_uniform_route": {"r²SCAN+rVV10": "by the tetragonal structure", "r²SCAN": "by the tetragonal structure", "PBEsol": "by the tetragonal structure", "LDA": "by the tetragonal structure", "HSE06": "by the tetragonal structure"}, "lowest_free_path_found": {"search": "PET-MAD relaxed 8 paths, towards 2 reversed states. The one that was kept, by its r²SCAN+rVV10 top, began as the route by the tetragonal structure, taken as a moving front. It has 4 high summits in PET-MAD, of which r²SCAN+rVV10 refined 1.", "barrier_meV_per_formula_unit": {"r²SCAN+rVV10": 40.9, "r²SCAN": 38.8, "PBEsol": 37.9, "LDA": 37.5, "HSE06": 39.1}, "r²SCAN+rVV10": {"barrier_eV_per_cell": 1.31, "barrier_over_the_lowest_uniform_one": 0.78, "rows_of_oxygen_at_the_top": {"under a fifth of the way": 0, "on their way": 2, "over four fifths of the way": 6}}, "top": {"r²SCAN+rVV10": {"a_b_c_A": [5.258, 5.026, 5.045], "volume_per_cation_site_A3": 33.34, "by_element": {"Al": {"coordination": 5.2, "bond_A": 1.905, "bader_charge_e": 2.6}, "Hf": {"coordination": 6.3, "bond_A": 2.111, "bader_charge_e": 2.73}, "Zr": {"coordination": 6.2, "bond_A": 2.124, "bader_charge_e": 2.69}, "O": {"coordination": 3.0, "bond_A": 2.081, "bader_charge_e": -1.38}, "F": {"coordination": 2.4, "bond_A": 2.114, "bader_charge_e": -0.83}}, "mean_anion_shifts_from_fluorite_A": {"tetragonal_along_a": 0.371, "polar_along_c": -0.131, "antipolar_along_c": -0.193}}, "gap_eV": {"r²SCAN+rVV10": 4.49, "HSE06": 5.65}}}, "changes": {"from": "Hf0.5Zr0.5O2, stress-free", "the barrier to uniform reversal by the tetragonal structure, in meV per formula unit": {"r²SCAN+rVV10": -9.9, "r²SCAN": -14.5, "PBEsol": -10.4, "LDA": -4.0, "HSE06": -12.8, "methods_agree_on_the_sign": "yes"}, "the barrier to uniform reversal across the cation planes, in meV per formula unit": {"r²SCAN+rVV10": 10.6, "r²SCAN": 6.0, "PBEsol": -4.1, "LDA": -2.3, "HSE06": 10.8, "methods_agree_on_the_sign": "no"}, "the barrier on the lowest free path found, in meV per formula unit": {"methods_agree_on_the_sign": "yes", "note": "The two paths lead to different reversed states, by different routes, which the methods can rank differently."}, "the polarisation that reverses by the tetragonal structure, in μC/cm²": {"r²SCAN+rVV10": -17.4, "r²SCAN": -20.8, "PBEsol": -16.8, "LDA": -15.0, "methods_agree_on_the_sign": "yes"}, "the polarisation that reverses across the cation planes, in μC/cm²": {"r²SCAN+rVV10": 13.6, "r²SCAN": 14.8, "PBEsol": 12.5, "LDA": 11.1, "methods_agree_on_the_sign": "yes"}}, "r²SCAN+rVV10_structure_at_the_top_by_the_tetragonal_structure": {"cell_A": [[10.578, 0.0, 0.0], [0.0, 10.055, 0.0], [0.0, 0.0, 10.081]], "fractional_positions": {"Al": "0.9819 0.9921 0.0175; 0.2805 0.5055 0.2819; 0.4745 0.4951 0.5132; 0.5580 0.7691 0.7805", "Hf": "0.9871 0.0144 0.5208; 0.0143 0.2399 0.7828; 0.9937 0.5065 0.5143; 0.9998 0.7609 0.2522; 0.2318 0.2610 0.5137; 0.2159 0.7500 0.4955; 0.5110 0.2444 0.2768; 0.5151 0.2558 0.7458; 0.4917 0.5188 0.0265; 0.5087 0.7332 0.2911; 0.7635 0.0172 0.7756; 0.7234 0.2488 0.0167; 0.7457 0.2543 0.5174; 0.7314 0.7405 0.0326", "Zr": "0.0024 0.2381 0.2577; 0.9872 0.5030 0.0270; 0.0099 0.7540 0.7776; 0.2746 0.0092 0.2677; 0.2563 0.9984 0.7751; 0.2350 0.2266 0.0243; 0.2472 0.4992 0.7663; 0.2361 0.7327 0.0273; 0.4931 0.9886 0.0072; 0.4977 0.0036 0.5204; 0.7598 0.0002 0.2689; 0.7602 0.4999 0.2776; 0.7687 0.5103 0.7685; 0.7430 0.7488 0.5290", "O": "0.1507 0.1182 0.1625; 0.1021 0.1369 0.4047; 0.1491 0.1233 0.6524; 0.0965 0.1004 0.9133; 0.0761 0.3446 0.1011; 0.1731 0.3948 0.3736; 0.0877 0.3674 0.6249; 0.1772 0.3398 0.8622; 0.1452 0.6092 0.1620; 0.0770 0.6499 0.4036; 0.1566 0.6218 0.6408; 0.0982 0.6095 0.8961; 0.0731 0.8551 0.0886; 0.1588 0.8714 0.3461; 0.0831 0.8681 0.6132; 0.1818 0.8358 0.8526; 0.3984 0.1377 0.1454; 0.3593 0.1431 0.4018; 0.4033 0.1170 0.6570; 0.3460 0.1125 0.9051; 0.4201 0.4007 0.3655; 0.3476 0.3796 0.6332; 0.3906 0.6252 0.1635; 0.3410 0.6273 0.4075; 0.3391 0.5948 0.9148; 0.3298 0.8933 0.1086; 0.4111 0.8864 0.3759; 0.4309 0.8730 0.8527; 0.6473 0.1157 0.1463; 0.6086 0.1116 0.3988; 0.6508 0.1363 0.6489; 0.5975 0.1271 0.8913; 0.5661 0.3552 0.1131; 0.6719 0.3441 0.3544; 0.5824 0.3768 0.6007; 0.6573 0.3754 0.8652; 0.6362 0.6083 0.1567; 0.5898 0.6059 0.4237; 0.6626 0.6525 0.6810; 0.5878 0.6418 0.9101; 0.5776 0.8506 0.1278; 0.6614 0.8522 0.3709; 0.5807 0.8693 0.6307; 0.6731 0.8737 0.8815; 0.9057 0.1114 0.1362; 0.8536 0.1386 0.3900; 0.8987 0.1508 0.6419; 0.8475 0.1599 0.8882; 0.8281 0.3851 0.1161; 0.9211 0.3938 0.3630; 0.8312 0.4095 0.6052; 0.9264 0.4053 0.8577; 0.8853 0.6294 0.1500; 0.8415 0.6321 0.4008; 0.9073 0.6430 0.6450; 0.8512 0.6477 0.8997; 0.8359 0.8794 0.1232; 0.9147 0.8971 0.3701; 0.8293 0.9102 0.6158; 0.9245 0.9164 0.8635", "F": "0.3142 0.3957 0.1328; 0.4166 0.3640 0.8955; 0.4232 0.6119 0.6538; 0.3266 0.8841 0.6092"}}, "notes_on_the_results": {"doubts": ["Of two searches for the stress-free polar phase, before any neutral vacancy was added, the less distorted cell was kept, which lay 17% of the way to another phase or variant. The other, at 40%, was 10 meV per formula unit lower in r²SCAN+rVV10."]}, "run_times": ["tighter r²SCAN+rVV10 relaxations of the phases in our DFT code, 14 runs (96 atoms): 78 to 185 s each on 8 vCPUs (AMD EPYC, Intel Xeon).", "one route's r²SCAN+rVV10 relaxations and elastic bands in our DFT code, with starts and steps from PET-MAD, 4 runs (96 atoms): 243 to 1,968 s each on 8 vCPUs (AMD EPYC, Intel Xeon).", "a search for paths with PET-MAD, and its r²SCAN+rVV10 saddles in our DFT code, 2 runs (96 atoms): 1,043 to 1,108 s each on 16 vCPUs (AMD EPYC).", "r²SCAN+rVV10 single points in our DFT code, with a search for lower electronic states and Bader charges (96 atoms): 1,741 s on 8 vCPUs (Intel Xeon).", "the phases, bands and saddle relaxed again in r²SCAN, in our DFT code, with steps from PET-MAD (96 atoms): 2,870 s on 8 vCPUs (Intel Xeon).", "tighter r²SCAN relaxations of the phases in our DFT code (96 atoms): 463 s on 8 vCPUs (Intel Xeon).", "r²SCAN single points in our DFT code, with a search for lower electronic states (96 atoms): 788 s on 8 vCPUs (AMD EPYC).", "the phases, bands and saddle relaxed again in PBEsol, in our DFT code, with steps from PET-MAD (96 atoms): 1,865 s on 8 vCPUs (Intel Xeon).", "tighter PBEsol relaxations of the phases in our DFT code (96 atoms): 507 s on 8 vCPUs (Intel Xeon).", "PBEsol single points in our DFT code, with a search for lower electronic states (96 atoms): 165 s on 8 vCPUs (Intel Xeon).", "the phases, bands and saddle relaxed again in LDA, in our DFT code, with steps from PET-MAD (96 atoms): 1,549 s on 8 vCPUs (Intel Xeon).", "tighter LDA relaxations of the phases in our DFT code (96 atoms): 462 s on 8 vCPUs (Intel Xeon).", "LDA single points in our DFT code, with a search for lower electronic states (96 atoms): 709 s on 8 vCPUs (Intel Xeon).", "HSE06 single points in our DFT code, with a search for lower electronic states (96 atoms): 5,773 s on 16 vCPUs (Intel Xeon).", "r²SCAN+rVV10 single points in our DFT code, with a search for lower electronic states and Berry phases (96 atoms): 6,230 s on 8 vCPUs (Intel Xeon).", "r²SCAN single points in our DFT code, with a search for lower electronic states and Berry phases (96 atoms): 1,619 s on 8 vCPUs (AMD EPYC).", "PBEsol single points in our DFT code, with a search for lower electronic states and Berry phases (96 atoms): 1,225 s on 8 vCPUs (Intel Xeon).", "LDA single points in our DFT code, with a search for lower electronic states and Berry phases (96 atoms): 625 s on 8 vCPUs (Intel Xeon).", "r²SCAN+rVV10 single points in our DFT code, with a search for lower electronic states, 2 runs (96 atoms): 310 to 628 s each on 8 vCPUs (Intel Xeon)."]}